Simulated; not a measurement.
{"formula": "HfV2Fe9", "space_group": "R-3m", "property": "relaxed structure and formation energy", "method": {"name": "r²SCAN", "program": "dft", "known_error": "On magnetic metals in our tests, it missed measured formation enthalpies by 0.08 eV per atom and volumes by 2% on average. Its competing phases and elements may have used any of our builds. Put on one zero, their energies agreed within 0.13 meV per atom in nine of ten, but about one magnetic run in fifty ended in another state."}, "notes": ["A learned potential took the relaxation's first steps, and DFT finished it. No distortion of lower symmetry was looked for, except any that an order of spins or orbitals brings, so the crystal may be unstable against one.", "The values with spin–orbit coupling rest on a further run, with no atom moved and the spins started along c. All the others leave it out.", "The hull is built from a list of measured and predicted phases of these elements, in the same method. Most of those were relaxed by a learned potential and then loosely by DFT, which in a few left the potential's cell as it was.", "In our tests the cohesive energies of 22 transition metals missed by 0.4 eV per atom on average, and a compound carries its elements' errors in proportion.", "The states at the Fermi level are averaged over about 0.1 eV.", "A label such as Fe1 counts that element's sites, in the structure's order.", "The formation energy is relative to hcp Hf, bcc V and ferromagnetic bcc Fe.", "Our list of phases has no other structure of this formula, so none was compared.", "r²SCAN puts the magnetic metals Cr, Fe and Co too low in energy beside many of their compounds, so one that has been made can seem unstable, most of all where that element is among its competing phases. In our tests, the formation energies of CoSb, Co₂P, Zr₂Co, HfCo₂, FeGe, FeSi and Cr₃Si lay about 0.1 to 0.2 eV per atom above measured ones, but those of Pt's alloys with Cr or Fe (CrPt₃, FePt, FePt₃ and Fe₃Pt) lay about as far below.", "r²SCAN can give a metal moments that are too large, or that the real one lacks, and can choose the wrong order."], "structure": {"cell": {"a": 4.844, "c": 23.366}, "sites": [["Hf", "3a", 0, 0, 0], ["V", "6c", 0, 0, 0.143], ["Fe", "3b", 0, 0, 0.5], ["Fe", "6c", 0, 0, 0.3329], ["Fe", "18h", 0.1659, 0.8341, 0.2475]], "relaxed_in": "r²SCAN", "before_relaxation": {"source": "a calculated one from the Alexandria database", "space_group": "R-3m", "cell": {"a": 4.727, "c": 23.247}, "sites": [["Hf", "3a", 0, 0, 0], ["V", "6c", 0, 0, 0.1422], ["Fe", "3b", 0, 0, 0.5], ["Fe", "6c", 0, 0, 0.3337], ["Fe", "18h", 0.1638, 0.8362, 0.2462]]}}, "values": {"formation_energy_eV_per_atom": -0.026, "energy_above_hull_meV_per_atom": 119, "cohesive_energy_eV_per_atom": 4.83, "band_gap_eV": 0.0, "states_at_fermi_level_per_eV_per_atom": 0.48, "unenhanced_sommerfeld_coefficient_mJ_per_K2_per_mol_of_atoms": 1.13, "density_g_per_cm3": 8.21, "volume_Å3_per_atom": 13.19, "magnetic_order": "ferrimagnetic", "kind_of_order_is_decided_in_this_method": true, "net_moment_μB_per_formula_unit": 16.05, "formation_energy_with_spin_orbit_eV_per_atom": -0.026, "band_gap_with_spin_orbit_eV": 0.0, "states_at_fermi_level_with_spin_orbit_per_eV_per_atom": 0.49, "dimensions_of_bonding": 3, "is_polar": false, "nearest_neighbours_Å": {"Fe–Fe": 2.35, "V–Fe": 2.77, "Hf–Fe": 2.8}, "neighbours": {"Hf": "18 Fe (6 at 2.80 and 12 at 3.15 Å) and 2 V at 3.34 Å", "V": "12 Fe (6 at 2.77, 3 at 2.81 and 3 at 2.85 Å), 3 V at 3.01 Å and 1 Hf at 3.34 Å", "Fe1": "6 Fe at 2.35 Å and 6 V at 2.85 Å [icosahedron]", "Fe2": "9 Fe (3 at 2.43, 3 at 2.46 and 3 at 2.80 Å) and 3 Hf at 2.80 Å", "Fe3": "7 Fe at 2.35 to 2.46 Å, 3 V (2 at 2.77 and 1 at 2.81 Å) and 2 Hf at 3.15 Å [icosahedron]"}, "lowest_mixture_of_other_formulas": [{"formula": "VFe3", "space_group": "Immm", "share_of_atoms": 0.583, "formation_energy_eV_per_atom": -0.115, "structure_is_from": "our own calculations"}, {"formula": "HfFe2", "space_group": "Fd-3m", "share_of_atoms": 0.25, "formation_energy_eV_per_atom": -0.256, "structure_is_from": "the Materials Project"}, {"formula": "VFe7", "space_group": "I4/mmm", "share_of_atoms": 0.167, "formation_energy_eV_per_atom": -0.08, "structure_is_from": "our own calculations"}], "energy_above_that_mixture_meV_per_atom": 119}, "run_times": {"relaxation_and_ground_state": ["The learned potential PET-OMat, first guess at the structure, which DFT may not use (12 atoms): 10 s on 4 vCPUs (Intel Xeon).", "r²SCAN single point, 2 runs (12 atoms, spin-polarised): 95 s (256 k-points, light settings) and 4.7 min (64 k-points) on 4 vCPUs (Intel Xeon).", "r²SCAN relaxation, 2 runs (12 atoms, 256 k-points, spin-polarised): 28 s (7 steps) and 32 s (6 steps) on 16 vCPUs (Intel Xeon).", "r²SCAN single point, 29 runs (12 atoms, 256 k-points, light settings): from 23 s to 83 s (spin-polarised) on 4 vCPUs (Intel Xeon), summing to 22 min.", "r²SCAN single point, 57 runs (spin-polarised): from 8 s to 1.7 min (both of those: 12 atoms, 256 k-points, light settings) on 16 vCPUs, summing to 36 min.", "r²SCAN single point with band energies (12 atoms, 675 k-points, bands at 154 k-points, spin-polarised): 28 s on 16 vCPUs (Intel Xeon).", "r²SCAN single point with density of states (12 atoms, 108 k-points, 864-point k-mesh for the density of states, spin-polarised): 16 s on 16 vCPUs (Intel Xeon).", "r²SCAN+SOC single point with density of states (12 atoms, 108 k-points, 864-point k-mesh for the density of states): 33 s on 16 vCPUs (AMD EPYC).", "Together these used 12 vCPU-hours."]}}